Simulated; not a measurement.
{"formula": "CaBi2TeO8", "space_group": "Cmmm", "property": "electric field gradients and quadrupole couplings", "method": {"name": "r²SCAN", "program": "dft", "known_error": "In our tests on 74 crystals, 83 quadrupole couplings of various elements lay typically 10% from the measured ones, and within 25% four times in five, though small ones can be far off."}, "notes": ["The gradients are for atoms at rest. Vzz is the tensor's principal value of largest size. A coupling is the size of eQVzz/h, for the isotope's tabulated quadrupole moment Q (Stone, IAEA, INDC(NDS)-0833, 2021, and for Bi arXiv:2503.19488). A site's number counts its element's sites in the structure's order. The gradients are calculated with harder PAW data than usual, which can change the gradients at elements other than Bi by about a tenth.", "Spin–orbit coupling is left out, which can move the gradients at and beside Bi and Te. In our tests it moved some heavy elements' by next to nothing, and Bi's in Bi₂Se₃ by over half."], "caution": "Some of these results are doubtful; see the notes after them.", "structure": {"cell": {"a": 6.997, "b": 7.084, "c": 6.887}, "sites": [["Ca", "2a", 0, 0, 0], ["Bi", "4l", 0, 0.5, 0.2507], ["Te", "2d", 0, 0, 0.5], ["O", "4i", 0, 0.3189, 0], ["O", "4j", 0, 0.2787, 0.5], ["O", "8o", 0.1837, 0, 0.2908]], "relaxed_in": "r²SCAN", "starting_structure": "a calculated one from the Alexandria database"}, "values": {"sites": {"Ca": {"Vzz_1e21_V_per_m2": 5.64, "asymmetry": 0.36, "isotope": "43Ca", "quadrupole_coupling_size_MHz": 5.57, "highest_NQR_line_MHz": 1.18}, "Bi": {"Vzz_1e21_V_per_m2": -19.9, "asymmetry": 0.03, "Vzz_axis": "along c", "isotope": "209Bi", "quadrupole_coupling_size_MHz": 203, "highest_NQR_line_MHz": 33.9}, "Te": {"Vzz_1e21_V_per_m2": 6.28, "asymmetry": 0.36}, "O1": {"Vzz_1e21_V_per_m2": 14.7, "asymmetry": 0.05, "isotope": "17O", "quadrupole_coupling_size_MHz": 9.11, "highest_NQR_line_MHz": 2.73}, "O2": {"Vzz_1e21_V_per_m2": -13.6, "asymmetry": 0.55, "isotope": "17O", "quadrupole_coupling_size_MHz": 8.4, "highest_NQR_line_MHz": 2.39}, "O3": {"Vzz_1e21_V_per_m2": 13.7, "asymmetry": 0.39, "isotope": "17O", "quadrupole_coupling_size_MHz": 8.51, "highest_NQR_line_MHz": 2.48}}}, "ground_state": {"method": "r²SCAN", "program": "dft", "energy_above_hull_meV_per_atom": 109, "magnetic_order": "none"}, "notes_on_the_results": {"notes": ["By Löwdin's projections, Bi's p orbital along the axis of Vzz holds 0.54 electrons, and the two across it 0.52 each on average. These counts move charge from anions to cations, so they compare only between sites with like neighbours, and to about 0.03 electron. In our tests an imbalance of under 0.2 electron followed the gradient poorly.", "At Ca, Te, O1, O2 and O3, a coarser mesh of k-points may change the gradient by up to a quarter, or by 0.04 × 10²¹ V/m² where it is small.", "The remaining notes are on the crystal's structure and ground state.", "By the formula's charges, its Bi has a partly filled s shell, so in the real crystal those ions may split into two valences and open a gap. In our tests BaBiO₃, SrBiO₃ and BiO₂ were metals with one Bi site, but had gaps in lower forms with two."]}, "run_times": {"this_property": ["r²SCAN single point with electric field gradients (12 atoms, 1,134 k-points, 800 eV cutoff): 29 s on 16 vCPUs (AMD EPYC).", "r²SCAN single point with electric field gradients (12 atoms, 500 k-points, 800 eV cutoff): 49 s on 4 vCPUs (AMD EPYC).", "r²SCAN single point (12 atoms, 500 k-points): 32 s on 4 vCPUs (AMD EPYC).", "Together these used 13 vCPU-minutes."]}}